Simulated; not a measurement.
{"material": "amorphous Zn₃₁Sn₃₀In₂₉Ga₁₀ oxide", "nominal_atomic_percent": {"Ga": 4.01, "In": 11.62, "O": 59.92, "Sn": 12.02, "Zn": 12.42}, "how_its_cells_were_made": "The learned potential PET-MAD-S 1.6 cooled 6 melts of about 100 atoms (starting temperature 3300 to 4000 K) at 73 to 87 K/ps, with its pressure corrected to DFT's, to 45% of their starting temperature, and then to 300 K in a few ps. VASP, in r²SCAN+rVV10 without spin, then relaxed each glass's atoms and volume at 0 K. Springs kept the hot anions from pairing. So fast a quench leaves more disorder than a real glass has, and the composition may really crystallise or unmix.", "cell": "Number 3 of 6. One cell's values scatter about the glass's.", "atoms_in_the_cell": {"Ga": 4, "In": 12, "O": 61, "Sn": 12, "Zn": 13}, "structure": {"method": "A learned potential's quench, last relaxed in r²SCAN+rVV10 by our DFT code.", "cubic_cell_side_angstrom": 10.893, "positions_angstrom": {"Ga": [[0.04, 2.82, 0.18], [1.67, 10.15, 7.14], [8.61, 5.25, 0.44], [3.03, 4.86, 7.53]], "In": [[0.55, 6.7, 7.87], [8.01, 0.08, 10.56], [5.11, 2.58, 8.16], [6.56, 7.92, 10.74], [9.86, 8.1, 10.36], [8.34, 3.22, 9.04], [7.81, 10.79, 4.5], [2.93, 2.21, 10.65], [8.93, 8.47, 2.5], [5.91, 2.69, 0.9], [1.04, 10.28, 10.07], [1.07, 0.97, 4.83]], "O": [[4.73, 6.99, 10.44], [6.79, 6.97, 6.59], [7.09, 1.01, 1.31], [0.51, 2.63, 5.88], [2.01, 7.53, 2.93], [2.28, 6.01, 0.6], [0.93, 7.96, 9.7], [9.62, 6.37, 6.51], [5.12, 8.98, 8.18], [5.22, 4.07, 2.38], [7.64, 7.93, 8.9], [2.76, 10.87, 5.85], [7.88, 4.13, 7.19], [7.87, 3.98, 1.69], [10.89, 10.65, 6.2], [10.69, 5.03, 3.62], [9.52, 10.33, 3.31], [4.22, 1.41, 1.19], [7.69, 4.63, 4.54], [1.32, 3.13, 9.71], [1.11, 8.34, 6.71], [10.23, 7.73, 4.02], [7.82, 6.9, 3.57], [3.02, 9.3, 0.24], [9.95, 6.55, 1.17], [3.87, 7.99, 5.4], [8.3, 8.97, 0.54], [7.14, 6.36, 1.06], [5.86, 9.9, 10.87], [1.59, 10.75, 3.07], [4.91, 4.74, 8.05], [2.87, 6.6, 8.33], [8.68, 9.4, 6.4], [6.59, 2.38, 9.69], [0.91, 3.84, 1.48], [4.23, 10.15, 3.06], [9.77, 6.4, 9.11], [9.61, 1.42, 0.68], [1.17, 4.77, 7.5], [0.09, 9.45, 0.96], [4.07, 1.11, 9.23], [4.32, 3.86, 10.73], [7.35, 1.87, 3.83], [7.39, 5.21, 9.63], [1.28, 1.08, 0.51], [9.87, 2.0, 8.37], [5.2, 6.61, 3.52], [8.33, 1.21, 6.14], [2.64, 2.32, 4.02], [3.07, 2.95, 7.36], [3.72, 5.18, 5.7], [7.49, 10.81, 8.47], [2.49, 5.0, 3.14], [2.72, 9.42, 8.61], [9.62, 3.98, 10.46], [6.11, 9.73, 5.57], [9.91, 10.09, 9.31], [1.28, 0.65, 8.35], [5.55, 2.67, 6.1], [7.0, 9.41, 3.05], [10.56, 1.9, 3.23]], "Sn": [[0.96, 2.65, 7.78], [9.31, 6.02, 4.6], [6.68, 5.34, 2.79], [2.78, 7.42, 10.23], [10.83, 0.29, 1.99], [9.38, 0.18, 7.56], [3.29, 6.52, 4.16], [4.33, 10.13, 9.64], [6.92, 9.09, 7.36], [0.85, 5.89, 2.04], [7.46, 2.9, 5.55], [8.15, 6.15, 7.93]], "Zn": [[5.47, 5.67, 6.4], [2.59, 9.24, 2.27], [3.57, 4.71, 1.49], [3.54, 8.1, 7.26], [4.19, 9.97, 5.0], [6.18, 8.13, 4.26], [10.47, 8.82, 5.52], [5.78, 10.54, 1.94], [3.69, 3.0, 5.41], [8.61, 2.23, 2.36], [3.29, 1.02, 2.79], [0.98, 3.4, 3.48], [5.4, 5.26, 9.85]]}}, "density": {"method": "The volume that VASP's r²SCAN+rVV10 gave after the learned potential's quench.", "known_error": "It was 4% from the measured density (root mean square) in 45 oxide glasses and dense films.", "g_per_cm3": 6.3}, "thermal_conductivity": {"method": "Calculated by the harmonic theory of Allen and Feldman, in r²SCAN+rVV10 without spin, by our plane-wave PAW DFT code. That relaxed the cell's atoms again at its volume, to 0.003 eV/Å, and found its force constants by perturbation theory, at 500 eV and Γ. They were interpolated to 4×4×4 wavevectors, with the long-ranged forces of the Born charges. A mode's diffusivity sums its couplings to the others by the heat flux, and we gave that sum's delta function a Gaussian's standard deviation of 0.98 meV, which is four spacings of the lower half of the modes. The modes have Bose–Einstein statistics, and the structure is frozen at every temperature. Anharmonicity, the long free paths of sound waves, any electrons' heat and a film's interfaces are left out.", "known_error": "It usually reads low, and it failed its check on films. For about 55 bulk oxide glasses at room temperature, it gave a median 0.8 of the measured value, and 0.65 to 1.1 for eight in ten. About a quarter of those were measured as diffusivities, which we multiplied by our own heat capacities. For 19 oxide and nitride films the median was 0.8 too, but that range was 0.5 to 1.6, and it predicted the changes between one laboratory's films no better than assuming none. In–Zn and In–Ga–Zn oxides read 0.45 to 0.75, and no oxide of Hf or Zr could be checked. Other temperatures are nearly unchecked, and the cold values can be much lower still, as Si₃N₄'s was at 100 K.", "at_300_k_w_per_m_k": 0.828, "along_x_y_and_z_at_300_k_w_per_m_k": [0.866, 0.798, 0.82], "by_temperature_w_per_m_k": {"100 K": 0.464, "150 K": 0.61, "200 K": 0.71, "250 K": 0.78, "300 K": 0.828, "400 K": 0.886, "500 K": 0.918, "600 K": 0.936}}, "dielectric_response": {"method": "Perturbation theory in r²SCAN+rVV10 by our DFT code, on a shifted 2×2×2 mesh, with the ions' part from the harmonic modes at Γ. One soft mode can dominate that part in a cell.", "known_error": "These weren't themselves checked against measurements. In 356 oxide cells both constants were a median 2% above those of a method in VASP, whose static constant erred by about 25% against measured oxides. That one was 1.6 to 1.8 times too high for five of nine films with much La or Zr, and only 0.4 to 0.6 of the four highest measured constants, those of Nb₂O₅, SrTa₂O₆, LaLuO₃ and a bismuth borate.", "electronic_dielectric_constant": 4.31, "static_dielectric_constant": 14.5, "mean_born_charges_e": {"Ga": 3.02, "In": 3.27, "O": -2.09, "Sn": 3.97, "Zn": 2.19}}, "run_times": ["r²SCAN+rVV10 relaxation, perturbation theory with a field and Allen–Feldman sums in our DFT code (102 atoms): 723 s on 16 vCPUs (AMD EPYC)."]}